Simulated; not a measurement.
{"material": "P6₃/mmc Zr(0001) on Pm-3m Pd₃Sn(111)", "family": "joints between two conductors", "design": {"substrate": "Pd3Sn", "film": "Zr", "fit": 1}, "method": "One abrupt interface between two stoichiometric slabs in vacuum, at 0 K, with the film strained to the substrate. Indices are on the axes of each space group's standard setting. Each crystal was relaxed beforehand in r²SCAN+rVV10 in VASP. The learned potential PET-MAD ranked its faces and endings, and with D3 chose the arrangement, and but for magnetic metals and some other magnets set the film's thinning and inner displacements and each slab's far face, which DFT holds as they are. r²SCAN+rVV10 in our DFT code (PAW, 480 eV, dipole correction) relaxed up to 6 Å on each side of the interface, and the same atoms of each slab alone, for up to three pairs of endings. The values are those of the pair with the highest work of separation less the cost of its two cuts, which is the potential's less what the bare slabs gain in DFT.", "check_against_measurements": {"summary": "The works were compared with published values for 30 pairs. The 6 pairs of solid elements, whose values rest on estimated surface energies, were 0.27 J/m² off (root mean square), but the 24 of a metal on a carbide, nitride or boride, mostly measured as liquid drops and then raised by 28% (the median by which the solid metals' calculated surface energies exceed their liquids' measured surface tensions), were 1.3 J/m² too high on average, and their differences hardly beat predicting none (1.15 against 1.26 J/m²). The work functions of 41 faces, nearly all of elements, were 0.31 eV off, and 0.11 eV too low on average. Works between other compounds, and the distance, are unchecked. About a fifth of the library was added after this comparison: most of its magnets, ordered alloys and semimetals, every crystal of over 24 atoms, and those with Pr, Nd or a noble gas.", "properties": {"work of separation": {"bar": "missed, with an error in a change of 1.18 J/m², against a bar of 0.45 and 1.44 for predicting no change", "least_change_taken_as_resolved": "1.45 J/m²"}, "contact potential": {"bar": "missed, with an error in a change of 0.41 eV, against a bar of 0.30 and 0.82 for predicting no change", "least_change_taken_as_resolved": "0.45 eV"}}}, "warnings": ["Nothing tests how far the two crystals would react in time, or whether this interface could be grown. Other faces, endings or oxygen contents can give very different values."], "substrate": {"formula": "Pd3Sn", "space_group": "Pm-3m", "lattice_lengths_A": [3.993, 3.993, 3.993], "face": "(111)", "cells_in_the_ending": 1, "outer_planes_before_relaxing": "Pd₃Sn, Pd₃Sn at 2.3 Å", "on_the_relaxed_bare_face": "each element's outermost atom lies at a depth of 0.0 Å for Sn and 0.0 Å for Pd", "bare_work_function_eV": 4.73}, "film": {"formula": "Zr", "space_group": "P6_3/mmc", "lattice_lengths_A": [3.236, 3.236, 5.14], "face": "(0001)", "cells_in_the_ending": 1, "outer_planes_before_relaxing": "Zr, Zr at 2.6 Å", "note": "The lattice lengths are the unstrained crystal's, and the bare levels the strained film's.", "bare_work_function_eV": 4.38}, "fit": "3 cells of Zr(0001) on 1 of Pd₃Sn(111), with [01-10] along [10-1], in 27.6 Å² and 35 atoms; the film is strained by +0.7% and +0.7% in the plane and −0.4% along its normal", "values": {"work_of_separation_J_per_m2": 3.8, "shortest_distance_across_A": 2.61, "contact_potential_eV": -0.35}, "standard_errors": {}, "definitions": {"work_of_separation_J_per_m2": "The energy to part the interface into two relaxed slabs, with the film still strained.", "shortest_distance_across_A": "The shortest distance between an atom of the substrate and one of the film.", "contact_potential_eV": "The film's work function less the substrate's, on the bare faces that join."}, "search": ["the learned potential PET-MAD, with D3's dispersion, relaxed 32 placings, and has a work of separation of 3.97 J/m² for this one", "Pd₃Sn ends, before relaxing and in one cell of its face, in Pd₃Sn, Pd₃Sn at 2.3 Å", "Zr ends, before relaxing and in one cell of its face, in Zr, Zr at 2.6 Å"], "other_endings": [], "bonding": "shortest distance across 2.61 Å (Zr–Pd, the film's atom first); contacts within 1.17 times their covalent radii and 0.7 Å of both atoms' shortest: Zr–Pd 18.1 per nm² at 2.61–3.31 Å, Zr–Sn 10.9 per nm² at 3.15 Å", "structure": {"cell_A": [[5.647, 0.0, 0.0], [-2.824, 4.89, 0.0], [0.0, 0.0, 35.84]], "symbols": "Pd Pd Pd Sn Pd Pd Pd Sn Pd Pd Pd Sn Pd Pd Pd Sn Pd Pd Pd Sn Zr Zr Zr Zr Zr Zr Zr Zr Zr Zr Zr Zr Zr Zr Zr", "substrate_atoms": 20, "positions_from_the_learned_potential_A": [[4.24, 0.81, 7.14], [2.82, 3.26, 7.13], [1.41, 0.81, 7.13], [-0.0, 3.26, 7.04], [1.4, 2.45, 9.38], [-0.0, 4.89, 9.39], [-1.41, 2.45, 9.39], [-2.82, 4.89, 9.36], [-1.41, 4.08, 11.67], [-0.0, 1.63, 11.67], [1.41, 4.08, 11.67], [2.82, 1.63, 11.67], [4.27, 0.89, 13.97], [2.74, 3.25, 13.97], [1.46, 0.75, 13.97], [0.0, 3.26, 13.99], [1.32, 2.27, 16.36], [3.03, 0.01, 16.36], [4.13, 2.61, 16.35], [0.0, 0.0, 16.18], [-0.94, 1.65, 28.8], [0.01, 0.02, 26.38], [-0.93, 1.65, 23.78], [-0.0, 0.01, 21.24], [-0.91, 1.6, 18.71], [1.89, 3.28, 28.8], [2.83, 1.65, 26.38], [1.89, 3.28, 23.78], [2.82, 1.64, 21.21], [1.89, 3.32, 18.71], [1.89, 0.02, 28.8], [0.01, 3.28, 26.38], [1.89, 0.02, 23.78], [-0.0, 3.27, 21.22], [-1.0, 4.89, 18.71]], "relaxed_positions_A": [[4.24, 0.81, 7.14], [2.82, 3.26, 7.13], [1.41, 0.81, 7.13], [-0.0, 3.26, 7.04], [1.4, 2.45, 9.38], [-0.0, 4.89, 9.39], [-1.41, 2.45, 9.39], [-2.82, 4.89, 9.36], [-1.41, 4.08, 11.67], [0.0, 1.63, 11.67], [1.41, 4.08, 11.67], [2.82, 1.63, 11.67], [4.27, 0.9, 13.98], [2.74, 3.26, 13.98], [1.47, 0.75, 13.98], [0.01, 3.26, 13.97], [1.34, 2.28, 16.38], [3.01, 0.0, 16.38], [4.14, 2.6, 16.38], [0.0, 0.0, 16.18], [-0.95, 1.64, 28.81], [-0.0, 0.0, 26.39], [-0.94, 1.64, 23.79], [-0.0, 0.01, 21.25], [-0.92, 1.61, 18.72], [1.88, 3.27, 28.81], [2.82, 1.63, 26.39], [1.88, 3.27, 23.79], [2.82, 1.64, 21.2], [1.9, 3.3, 18.73], [1.88, 0.01, 28.81], [-0.0, 3.26, 26.39], [1.88, 0.01, 23.79], [-0.0, 3.27, 21.2], [-0.97, 4.89, 18.72]], "largest_force_eV_per_A": 0.034}, "run_times": ["structure search with the learned potential PET-MAD and D3 (35 atoms): 82 s on 16 vCPUs (AMD EPYC).", "r²SCAN+rVV10 relaxation of a slab in our DFT code, 2 runs (20 to 35 atoms): 56 to 108 s each on 16 vCPUs (Intel Xeon).", "r²SCAN+rVV10 single point of a slab in our DFT code, 2 runs (20 to 35 atoms): 63 to 119 s each on 16 vCPUs (Intel Xeon).", "r²SCAN+rVV10 relaxation of a slab in our DFT code (15 atoms): 43 s on 16 vCPUs (Intel Xeon).", "r²SCAN+rVV10 single point of a slab in our DFT code (15 atoms): 54 s on 16 vCPUs (Intel Xeon)."]}